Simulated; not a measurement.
{"formula": "Ti4WGe3", "space_group": "I4/mcm", "property": "relaxed structure and formation energy", "method": {"name": "r²SCAN", "program": "dft", "known_error": "On alloys and other crystals with few anions or none in our tests, it missed measured formation enthalpies by 0.05 eV per atom and volumes by 1.5% on average. Its competing phases and elements may have used any of our builds. Put on one zero, their energies agreed within 0.13 meV per atom in nine of ten, but about one magnetic run in fifty ended in another state."}, "notes": ["A learned potential took the relaxation's first steps, and DFT finished it. No distortion of lower symmetry was looked for, except any that an order of spins or orbitals brings, so the crystal may be unstable against one.", "The values with spin–orbit coupling rest on a further run, with no atom moved. All the others leave it out.", "The hull is built from a list of measured and predicted phases of these elements, in the same method. Most of those were relaxed by a learned potential and then loosely by DFT, which in a few left the potential's cell as it was.", "In our tests the cohesive energies of 22 transition metals missed by 0.4 eV per atom on average, and a compound carries its elements' errors in proportion.", "The states at the Fermi level are averaged over about 0.1 eV.", "A label such as Ge1 counts that element's sites, in the structure's order.", "The formation energy is relative to ω-Ti (lower in r²SCAN than its usual form), bcc W and diamond Ge.", "Our list of phases has no other structure of this formula, so none was compared."], "structure": {"cell": {"a": 9.914, "c": 5.111}, "sites": [["Ti", "16k", 0.0762, 0.2232, 0], ["W", "4b", 0, 0.5, 0.25], ["Ge", "4a", 0, 0, 0.25], ["Ge", "8h", 0.1639, 0.6639, 0]], "relaxed_in": "r²SCAN", "before_relaxation": {"source": "a calculated one from the Alexandria database", "space_group": "I4/mcm", "cell": {"a": 9.964, "c": 5.132}, "sites": [["Ti", "16k", 0.0758, 0.2233, 0], ["W", "4b", 0, 0.5, 0.25], ["Ge", "4a", 0, 0, 0.25], ["Ge", "8h", 0.1644, 0.6644, 0]]}}, "values": {"formation_energy_eV_per_atom": -0.621, "energy_above_hull_meV_per_atom": 27, "cohesive_energy_eV_per_atom": 5.41, "band_gap_eV": 0.0, "states_at_fermi_level_per_eV_per_atom": 0.46, "unenhanced_sommerfeld_coefficient_mJ_per_K2_per_mol_of_atoms": 1.07, "density_g_per_cm3": 7.84, "volume_Å3_per_atom": 15.7, "magnetic_order": "none", "formation_energy_with_spin_orbit_eV_per_atom": -0.618, "band_gap_with_spin_orbit_eV": 0.0, "states_at_fermi_level_with_spin_orbit_per_eV_per_atom": 0.46, "dimensions_of_bonding": 3, "is_polar": false, "nearest_neighbours_Å": {"Ge–Ge": 2.56, "W–W": 2.56, "Ti–Ge": 2.63, "W–Ge": 2.63}, "neighbours": {"Ti": "6 Ge at 2.63 to 2.92 Å, 7 Ti at 2.81 to 3.31 Å and 2 W at 3.12 Å", "W": "2 W at 2.56 Å, 4 Ge at 2.63 Å and 8 Ti at 3.12 Å", "Ge1": "2 Ge at 2.56 Å and 8 Ti at 2.67 Å", "Ge2": "2 W at 2.63 Å and 8 Ti (2 at 2.63, 2 at 2.64 and 4 at 2.92 Å)"}, "lowest_mixture_of_other_formulas": [{"formula": "Ti5Ge4", "space_group": "Pnma", "share_of_atoms": 0.675, "formation_energy_eV_per_atom": -0.737, "structure_is_from": "the Materials Project"}, {"formula": "Ti5Ge3", "space_group": "P6_3/mcm", "share_of_atoms": 0.2, "formation_energy_eV_per_atom": -0.75, "structure_is_from": "the Materials Project"}, {"formula": "W", "share_of_atoms": 0.125}], "energy_above_that_mixture_meV_per_atom": 27}, "notes_on_the_results": {"notes": ["No lower state came from starting with parallel or opposed spins."]}, "run_times": {"relaxation_and_ground_state": ["The learned potential PET-MAD, first guess at the structure, which DFT may not use (16 atoms): 9 s on 4 vCPUs (Intel Xeon).", "r²SCAN single point, 6 runs (16 atoms): from 16 s (160 k-points, light settings) to 65 s (160 k-points, spin-polarised, light settings) on 4 vCPUs (Intel Xeon), summing to 3.8 min.", "r²SCAN single point, 5 runs (spin-polarised, light settings): from 11 s (16 atoms, 160 k-points) to 32 s (32 atoms, 80 k-points) on 16 vCPUs (Intel Xeon), summing to 1.8 min.", "r²SCAN relaxation (16 atoms, 160 k-points, 5 steps): 14 s on 16 vCPUs (Intel Xeon).", "r²SCAN single point with band energies (16 atoms, 180 k-points, bands at 129 k-points): 23 s on 16 vCPUs (Intel Xeon).", "r²SCAN single point with density of states (16 atoms, 81 k-points, 648-point k-mesh for the density of states): 12 s on 16 vCPUs (Intel Xeon).", "r²SCAN+SOC single point with density of states (16 atoms, 81 k-points, 648-point k-mesh for the density of states): 44 s on 16 vCPUs (Intel Xeon).", "Together these used 69 vCPU-minutes."]}}